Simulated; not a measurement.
{"formula": "BaAc2PtO5", "space_group": "P4/mbm", "property": "relaxed structure and formation energy", "method": {"name": "r²SCAN", "program": "dft", "known_error": "On oxides and halides in our tests, it missed measured formation enthalpies by 0.07 eV per atom and volumes by 1% on average."}, "notes": ["A learned potential took the relaxation's first steps, and DFT finished it. No distortion of lower symmetry was looked for, except any that an order of spins or orbitals brings, so the crystal may be unstable against one.", "The values with spin–orbit coupling rest on a further run, with no atom moved. All the others leave it out.", "The hull is built from a list of measured and predicted phases of these elements, in the same method. Most of those were relaxed by a learned potential and then loosely by DFT, which in a few left the potential's cell as it was.", "In our tests the cohesive energies of 22 transition metals missed by 0.4 eV per atom on average, and a compound carries its elements' errors in proportion.", "A label such as O1 counts that element's sites, in the structure's order.", "The formation energy is relative to bcc Ba, fcc Pt, fcc Ac and O₂ molecules.", "Our list of phases has no other structure of this formula, so none was compared.", "Actinium has no stable isotope, so this crystal is radioactive.", "In our tests on compounds of Rh, Ir, Pd, Pt or Au with oxygen or a halogen, the gap in r²SCAN was typically 30 to 50% narrower than HSE06's, which may itself be too wide.", "With spin–orbit coupling a gap in r²SCAN is usually too narrow, so it needn't be nearer the real one than the gap without."], "structure": {"cell": {"a": 7.13, "c": 5.987}, "sites": [["Ba", "2a", 0, 0, 0], ["Pt", "2d", 0, 0.5, 0], ["Ac", "4h", 0.1747, 0.6747, 0.5], ["O", "2b", 0, 0, 0.5], ["O", "8k", 0.3595, 0.8595, 0.241]], "relaxed_in": "r²SCAN", "before_relaxation": {"source": "a guess, made by putting other elements into another crystal's structure, and relaxing or resizing it with learned potentials", "space_group": "P4/mbm", "cell": {"a": 7.109, "c": 5.986}, "sites": [["Ba", "2a", 0, 0, 0], ["Pt", "2d", 0, 0.5, 0], ["Ac", "4h", 0.1742, 0.6742, 0.5], ["O", "2b", 0, 0, 0.5], ["O", "8k", 0.3599, 0.8599, 0.2456]]}}, "values": {"formation_energy_eV_per_atom": -2.841, "energy_above_hull_meV_per_atom": 0, "cohesive_energy_eV_per_atom": 6.06, "band_gap_eV": 2.69, "gap_is_direct": false, "least_direct_gap_eV": 3.1, "density_g_per_cm3": 9.45, "volume_Å3_per_atom": 16.91, "magnetic_order": "none", "formation_energy_with_spin_orbit_eV_per_atom": -2.836, "band_gap_with_spin_orbit_eV": 2.54, "least_direct_gap_with_spin_orbit_eV": 2.77, "dimensions_of_bonding": 3, "is_polar": false, "nearest_neighbours_Å": {"Pt–O": 2.02, "Ac–O": 2.42, "Ba–O": 2.99}, "neighbours": {"Ba": "10 O (2 at 2.99 and 8 at 3.11 Å)", "Pt": "4 O at 2.02 Å [PtO₄ square]", "Ac": "8 O (2 at 2.42, 2 at 2.63 and 4 at 2.74 Å)", "O1": "4 Ac at 2.63 Å and 2 Ba at 2.99 Å", "O2": "1 Pt at 2.02 Å, 3 Ac (1 at 2.42 and 2 at 2.74 Å) and 2 Ba at 3.11 Å"}, "shortest_distances_of_other_pairs_Å": {"Pt–Ac": 3.47, "Ac–Ac": 3.52, "Ba–Pt": 3.57, "Ba–Ac": 3.99}, "lowest_mixture_of_other_formulas": [{"formula": "Ac2O3", "space_group": "P-3m1", "share_of_atoms": 0.556, "formation_energy_eV_per_atom": -3.6, "structure_is_from": "the Materials Project"}, {"formula": "Ba4Pt3O9", "space_group": "P1", "share_of_atoms": 0.296, "formation_energy_eV_per_atom": -1.93, "structure_is_from": "the Materials Project"}, {"formula": "Ba2PtO3", "space_group": "Immm", "share_of_atoms": 0.111, "formation_energy_eV_per_atom": -2.184, "structure_is_by_analogy": true}, {"formula": "Pt", "share_of_atoms": 0.037}], "energy_above_that_mixture_meV_per_atom": -27}, "notes_on_the_results": {"notes": ["Through its 10 O, Ba shares faces with 8 Ac, edges with 4 Ba and 4 Pt, and corners with 2 Ba and 8 Ac. Through its 4 O, Pt shares edges with 4 Ba and 4 Ac, and corners with 4 Ac. Through its 8 O, Ac shares faces with 4 Ba and 5 Ac, edges with 2 Pt, and corners with 4 Ba, 2 Pt and 2 Ac.", "The relaxed crystal is itself among the listed phases, one built by analogy with a form of BaLa₂PtO₅.", "No moments survive from a start with parallel spins.", "The band gap is indirect, from Z to M. The least direct gap lies at M."]}, "run_times": {"relaxation_and_ground_state": ["The learned potential PET-MAD, first guess at the structure, which DFT may not use (18 atoms): 21 s on 4 vCPUs (AMD EPYC).", "r²SCAN single point, 3 runs (18 atoms): from 22 s (24 k-points) to 69 s (36 k-points, spin-polarised) on 4 vCPUs (Intel Xeon), summing to 2.4 min.", "r²SCAN relaxation (18 atoms, 36 k-points, 6 steps): 1.8 min on 4 vCPUs (Intel Xeon).", "r²SCAN single point with band energies, 2 runs (18 atoms, 36 k-points): 50 s (bands at 21 k-points) and 54 s (bands at 38 k-points) on 4 vCPUs (Intel Xeon).", "r²SCAN+SOC single point with band energies, 2 runs (18 atoms, 24 k-points): 95 s (bands at 11 k-points) and 9.2 min (with a search for the band edges over many further k-points) on 16 vCPUs (Intel Xeon).", "Together these used 3.3 vCPU-hours."]}}